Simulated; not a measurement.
{"formula": "TlCrS2", "space_group": "R3m", "property": "band gap and magnetic moments under pressure", "method": {"name": "r²SCAN, from cells of slightly less and more volume with the shape and atoms relaxed, at 0 K", "program": "dft", "known_error": "In our tests of r²SCAN on nine mostly stiff crystals without moments, the gap's dE/d ln V was on average 1.0 eV from the measured one and its dE/dP 7 meV per GPa, though a soft crystal's error per GPa can be many times that, and those tests say nothing of a magnet's slopes."}, "notes": ["The remaining notes are on the crystal's structure and ground state.", "r²SCAN can choose the wrong magnetic order, or give one to a crystal that really has none."], "caution": "Some of these results are doubtful; see the notes after them.", "values": {"gap_slope_with_pressure_meV_per_GPa": -27.9, "gap_slope_with_log_volume_eV": 1.78, "least_direct_gap_slope_with_log_volume_eV": 0.78, "log_moment_slope_with_log_volume": 0.35, "hydrostatic_bulk_modulus_GPa": 63.9}, "structure": {"cell": {"a": 3.598, "c": 22.183}, "sites": [["Tl", "3a", 0, 0, 0], ["Cr", "3a", 0, 0, 0.167], ["S", "3a", 0, 0, 0.5575], ["S", "3a", 0, 0, 0.7757]], "relaxed_in": "r²SCAN", "starting_structure": "a measured one from the Crystallography Open Database"}, "ground_state": {"method": "r²SCAN", "program": "dft", "energy_above_hull_meV_per_atom": 10, "band_gap_eV": 0.2, "band_gap_with_spin_orbit_eV": 0.0, "magnetic_order": "ferromagnetic", "kind_of_order_is_decided_in_this_method": false}, "notes_on_the_results": {"notes": ["With 1% less and more volume (steps of 0.01 in ln V), and the shape and atoms relaxed, in the same magnetic order, the pressure changes by +0.65 and −0.63 GPa, which is a bulk modulus of 63.9 GPa. Each 1% of volume changes a by 0.33% and c by 0.33%.", "The r²SCAN gap changes by −18 meV when squeezed and by +17 meV when stretched, so dE/d ln V is 1.78 eV and dE/dP is −27.9 meV per GPa.", "The least direct gap changes by −8 meV when squeezed and by +7 meV when stretched, so its dE/d ln V is 0.78 eV and its dE/dP is −12.2 meV per GPa.", "The integral of the spin density's size, which is 0.86 μB per atom, changes by −0.35% when squeezed and by +0.35% when stretched, so d ln m/d ln V is 0.35. The net moment doesn't change.", "A slope of under 1 eV in the volume is within the method's error, so even its sign is unsure.", "Spin–orbit coupling closes the gap in r²SCAN, so these values, which leave it out, may be far off.", "The remaining notes are on the crystal's structure and ground state.", "The magnetic order is undecided, since the lowest states are too close to rank with confidence.", "The gap depends on the order: in r²SCAN and on the same k-points, another state, with opposed spins and no net moment, has a gap that is 0.21 eV wider.", "Calculated moments can open a gap as narrow as this crystal's in one that is really a metal, as r²SCAN's do in TaSe₂, though a real gap may also be wider."]}, "run_times": {"this_property": ["r²SCAN relaxation in a fixed cell, 5 runs (4 atoms, 512 k-points, spin-polarised): from 14 s (1 step) to 34 s (4 steps) on 4 vCPUs (AMD EPYC), summing to 1.9 min.", "r²SCAN single point with band energies, 3 runs (4 atoms, 512 k-points, bands at 159 k-points, spin-polarised): 21 to 32 s each on 4 vCPUs (AMD EPYC), summing to 75 s.", "Together these used 12 vCPU-minutes."]}}